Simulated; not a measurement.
{"formula": "LiNdP4N8", "space_group": "Pnma", "property": "effective masses", "method": {"name": "r²SCAN without spin–orbit coupling or phonons, as the bare bands' conductivity masses, averaged over each edge's carriers at 300 K", "program": "Our DFT code and BoltzTraP2 26.3.1"}, "notes": ["A carrier's mass is the harmonic mean over directions.", "The distance to the next band is the least at one k-point, among the states within 0.1 eV of the edge.", "Real 4f levels, which are left out, can lie within the gap, and then take the place of a band edge.", "Spin–orbit coupling splits a degenerate valence top, and can make the holes' density-of-states mass lighter.", "Coordinates of k are in the reciprocal axes of the conventional cell.", "The remaining notes are on the crystal's structure and ground state.", "Nd is calculated as trivalent, with its 4f electrons held in the core, so their moment and levels are left out. Its PAW file is pslibrary's, regenerated with an added f projector that was set by agreement with VASP.", "The gap in r²SCAN is usually too narrow, but the 4f levels that are left out, above all Pr's and Tb's, can really lie inside a wide gap, and make the real one narrower still."], "caution": "Some of these results are doubtful; see the notes after them.", "structure": {"cell": {"a": 8.745, "b": 7.881, "c": 9.135}, "sites": [["Li", "4c", 0.0531, 0.25, 0.0658], ["Nd", "4c", 0.4138, 0.25, 0.0855], ["P", "8d", 0.0704, 0.5628, 0.1908], ["P", "8d", 0.2289, 0.5591, 0.918], ["N", "4c", 0.199, 0.25, 0.42], ["N", "4c", 0.4766, 0.25, 0.6388], ["N", "8d", 0.0763, 0.5661, 0.8171], ["N", "8d", 0.1296, 0.5571, 0.3593], ["N", "8d", 0.1971, 0.0252, 0.0788]], "relaxed_in": "r²SCAN", "starting_structure": "a calculated one from the Materials Project"}, "values": {"electron_mass_mₑ": 1.9, "electron_masses_by_direction_mₑ": {"along c": 1.8, "along b": 1.8, "along a": 2.4}, "electron_density_of_states_mass_mₑ": 2.9, "effective_density_of_conduction_states_at_300_K_per_cm3": 1.3e+20, "conduction_bottom_at": "zone-boundary point k = (0.5, 0, 0)", "distance_to_the_next_conduction_band_eV": 0.0, "hole_mass_mₑ": 3.9, "hole_masses_by_direction_mₑ": {"along b": 2.5, "along a": 4.1, "along c": 8.2}, "hole_density_of_states_mass_mₑ": 6.4, "effective_density_of_valence_states_at_300_K_per_cm3": 4e+20, "valence_top_at": "zone-boundary point k = (0, 0.5, 0.5)", "distance_to_the_next_valence_band_eV": 0.0}, "ground_state": {"method": "r²SCAN", "program": "our DFT code", "energy_above_hull_meV_per_atom": 0, "magnetic_order_without_4f_moments": "none"}, "notes_on_the_results": {"notes": ["Two bands meet at the conduction bottom, to within 5 meV.", "Two bands meet at the valence top, to within 5 meV."], "on_the_method": {"known_error": "We have no test on bands as narrow as its holes', whose masses depend strongly on the functional, and whose real carriers often hop as small polarons."}}, "run_times": {"this_property": ["Our DFT code, r²SCAN single point with band energies, 7 runs (56 atoms, 3×3×3 k-mesh): from 9 s (bands at 1 k-point) to 1.8 min (bands at 320 k-points) on 16 vCPUs (AMD EPYC), summing to 8.2 min.", "BoltzTraP2, band interpolation and Boltzmann transport (56 atoms, 8 bands, 576 irreducible k-points): 10 s on 4 vCPUs (AMD EPYC).", "Together these used 2.2 vCPU-hours."]}}